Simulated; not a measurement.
{"formula": "Sr2FeIrO6", "space_group": "P2_1/c", "property": "Bader charges", "method": {"name": "r²SCAN+U (U = 2.5 eV on Fe), with Bader's analysis of the density", "program": "our DFT code", "known_error": "In our tests on over 100 crystals, our DFT code's and VASP's mean charges of an element differed by 0.01 e in the median, and by about 0.3 e at most, in perchlorates, where our DFT code's match a calculation with all the electrons."}, "notes": ["A Bader charge is not an oxidation state: in a salt it's usually smaller, and in an alloy it also counts how the atoms share the space.", "Our own script averages the atoms' charges, and gives any maximum of the density on a bond between two like atoms of a non-metal or metalloid to those atoms.", "Electrons between the atoms, as in an electride, count as an atom's unless the density has a maximum there.", "The values leave out spin–orbit coupling.", "The remaining notes are on the crystal's structure and ground state.", "The magnetic orders were compared without spin–orbit coupling, which is strong on Ir, and can change which is lowest.", "r²SCAN+U can choose the wrong magnetic order, or give one to a crystal that really has none."], "caution": "The crystal's structure or ground state is in some doubt; see the notes after the results.", "values": {"mean_charges_e": {"Sr": 1.64, "Fe": 1.91, "Ir": 2.04, "O": -1.2}, "mean_basin_volumes_Å3": {"Sr": 15.6, "Fe": 7.3, "Ir": 10.8, "O": 12.1}}, "structure": {"cell": {"a": 5.588, "b": 5.552, "c": 9.636, "beta": 125.41}, "sites": [["Sr", "4e", 0.2515, 0.0084, 0.75], ["Fe", "2a", 0, 0, 0], ["Ir", "2d", 0.5, 0, 0.5], ["O", "4e", 0.2094, 0.0017, 0.2527], ["O", "4e", 0.2621, 0.7341, 0.0223], ["O", "4e", 0.2886, 0.2392, 0.0223]], "relaxed_in": "r²SCAN+U (U = 2.5 eV on Fe)", "starting_structure": "a calculated one from the Alexandria database"}, "ground_state": {"method": "r²SCAN+U", "program": "our DFT code", "energy_above_hull_meV_per_atom": 0, "magnetic_order": "ferromagnetic"}, "notes_on_the_results": {"notes": ["The remaining notes are on the crystal's structure and ground state.", "The crystal comes out as a metal with its U, which suits insulators: a U favours moments, and an order of charges or orbitals that would open a gap can be missed."]}, "run_times": {"this_property": ["Our DFT code, r²SCAN+U single point with Bader charges (20 atoms, 400 k-points, spin-polarised): 98 s on 16 vCPUs (AMD EPYC)."]}}